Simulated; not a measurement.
{"material": "amorphous Ti₄₂Al₂₉Hf₂₉ oxide", "family": "amorphous high-κ oxides", "design": {"base": "Ti", "second": "Al", "second_percent": 29, "third": "Hf", "third_percent": 29, "fourth": null, "fourth_percent": 0, "nitrogen": 0}, "nominal_atomic_percent": {"Al": 10.16, "Hf": 10.16, "O": 64.97, "Ti": 14.71}, "method": "One cell of this glass, which learned potentials quenched from the melt and DFT then relaxed. One cell's values scatter about the glass's. Springs kept the hot anions from pairing. So fast a quench leaves more disorder than a real glass has, and the composition may really crystallise or unmix. VASP then calculated the cells in r²SCAN+rVV10 at one k-point, without spin. A cell counts as relaxed if no force is over 0.15 eV/Å. A learned potential proposes how the ions follow a strain or a field, and directions in which it slides are pinned. That can leave one cell's modulus a fifth too high. The moduli are Voigt's averages, an upper bound. Neighbours are counted within 1.32 times the cation's usual distance to its three nearest anions, and their means are over the cations. The mean bond length averages each kind of bond's median. The formation energy is from the elements' crystals and molecules, whose runs had their own cutoff and k-meshes, with no correction. The electrons' responses are plain r²SCAN's. The spectrum is of independent electrons on a finer mesh, with the empty bands raised by HSE06's shift. Tauc's line is fitted where α is 30,000 to 200,000 per cm, and no gap is given where it ends well below the cells' lowest transitions. The index is at 633 nm, from ε∞ in a finite field, with that spectrum's dispersion.", "check_against_measurements": {"summary": "Against measurements on dense films and bulk glasses of oxides and oxynitrides, this method's mean error, and its root-mean-square error in a change, were: density 1% low and 5% (45 cases); Young's modulus 18% low and 21% (29 cases); index 1% high and 3% (34 cases); dielectric constant κ 3% low and 37% (76 cases); Tauc gap 13% low and 23% (31 cases, and 1 with no value). Over amorphous materials of all sorts, they were 1% high and 2% for 50 bond lengths, and 1% high and 13% for 53 coordination numbers. No formation energy or thermal conductivity was compared.", "properties": {"density": {"bar": "met", "least_change_taken_as_resolved": "12%"}, "Young's modulus": {"bar": "missed, with an error in a change of 21% (23% among films), against a bar of 11% and 64% for predicting no change", "least_change_taken_as_resolved": "26%"}, "refractive index": {"bar": "missed, with an error in a change of 4.1% among films, against a bar of 3.5% and 19% for predicting no change", "least_change_taken_as_resolved": "7%"}, "dielectric constant κ": {"bar": "missed, with an error in a change of 37% (45% among films), against a bar of 15% and 90% for predicting no change", "least_change_taken_as_resolved": "57%"}, "Tauc gap": {"bar": "missed, with an error in a change of 23%, against a bar of 9% and 39% for predicting no change", "least_change_taken_as_resolved": "26%"}, "mean bond length": {"bar": "missed, with an error in a change of 2.7% among films, against a bar of 2% and 22% for predicting no change", "least_change_taken_as_resolved": "4%"}, "mean coordination number": {"bar": "missed, with an error in a change of 13% (15% among films), against a bar of 10% and 69% for predicting no change", "least_change_taken_as_resolved": "17%"}}}, "atoms_in_the_cell": {"Al": 10, "Hf": 10, "O": 63, "Ti": 14}, "density_g_per_cm3": 5.476, "youngs_modulus_gpa": 148.283, "mean_coordination": 5.559, "mean_bond_length_angstrom": 1.965, "formation_energy_ev_per_atom": -3.4, "bulk_modulus_gpa": 126.845, "shear_modulus_gpa": 56.806, "failures": [], "structure_from_the_learned_potential": {"cubic_cell_side_angstrom": 10.43, "positions_angstrom": {"Al": [[4.954, 8.455, 9.515], [4.377, 0.041, 1.254], [9.454, 1.19, 8.529], [2.719, 5.647, 3.218], [7.966, 3.288, 1.319], [1.785, 1.537, 9.959], [6.523, 1.21, 9.896], [0.539, 3.723, 1.949], [9.361, 6.94, 8.768], [5.642, 9.542, 6.645]], "Hf": [[2.962, 7.809, 5.372], [2.465, 7.354, 0.438], [6.663, 6.185, 6.716], [3.851, 0.646, 4.916], [4.139, 4.13, 5.364], [7.511, 7.658, 1.406], [0.767, 5.929, 6.545], [10.326, 9.475, 0.502], [1.3, 9.313, 7.738], [3.703, 1.955, 7.837]], "O": [[3.988, 8.875, 0.611], [0.754, 7.817, 1.563], [9.099, 9.195, 4.882], [2.079, 5.061, 7.968], [7.866, 7.282, 7.883], [2.5, 0.467, 8.55], [7.388, 0.933, 4.263], [0.11, 7.625, 7.586], [4.801, 9.083, 5.083], [6.835, 7.342, 4.974], [3.84, 0.205, 2.925], [3.733, 7.085, 9.35], [4.52, 6.276, 6.143], [3.722, 7.203, 3.594], [8.856, 6.529, 0.191], [1.011, 5.768, 10.389], [0.213, 0.69, 9.842], [8.351, 3.447, 5.114], [2.831, 2.42, 5.959], [8.464, 1.693, 1.883], [9.366, 4.316, 1.605], [8.398, 1.846, 7.111], [2.416, 5.356, 5.051], [7.433, 4.403, 7.599], [1.077, 5.293, 2.597], [0.338, 3.862, 6.034], [6.099, 6.471, 2.329], [8.569, 9.423, 1.64], [1.413, 8.712, 9.715], [10.035, 1.41, 5.053], [5.337, 4.499, 0.198], [8.029, 0.457, 9.342], [7.351, 9.835, 6.883], [2.468, 7.288, 7.191], [6.029, 0.783, 1.208], [5.056, 2.323, 4.678], [6.367, 8.988, 2.695], [1.954, 0.801, 4.343], [5.478, 8.212, 7.735], [6.679, 3.715, 2.512], [0.734, 0.093, 2.027], [9.111, 8.666, 9.485], [3.004, 1.122, 0.791], [10.1, 2.874, 8.513], [2.499, 9.61, 6.094], [6.108, 4.592, 5.186], [10.116, 0.005, 7.292], [7.356, 2.982, 10.123], [9.949, 5.259, 8.185], [1.24, 2.748, 3.185], [9.2, 6.131, 5.711], [6.548, 7.967, 10.169], [3.429, 5.921, 1.501], [4.782, 0.613, 6.741], [3.966, 4.328, 3.275], [8.989, 6.923, 2.81], [5.318, 2.22, 9.026], [0.926, 7.429, 4.882], [5.607, 5.744, 8.458], [2.342, 2.908, 8.963], [5.702, 10.103, 9.279], [1.04, 3.004, 0.475], [4.424, 3.936, 7.438]], "Ti": [[5.604, 7.777, 3.784], [0.915, 4.176, 9.218], [8.999, 3.575, 6.937], [9.502, 7.456, 4.557], [6.836, 3.089, 4.316], [6.069, 3.971, 8.967], [8.715, 0.312, 5.76], [7.426, 9.09, 8.696], [2.035, 1.08, 2.518], [7.488, 0.353, 2.468], [3.766, 5.936, 7.88], [5.095, 4.966, 1.862], [1.014, 2.414, 5.034], [10.185, 6.206, 1.465]]}}, "structure_relaxed_by_dft": {"cubic_cell_side_angstrom": 10.422, "positions_angstrom": {"Al": [[4.943, 8.439, 9.502], [4.381, 0.055, 1.256], [9.459, 1.171, 8.516], [2.721, 5.637, 3.207], [7.953, 3.279, 1.321], [1.785, 1.553, 9.949], [6.534, 1.208, 9.881], [0.526, 3.719, 1.946], [9.352, 6.914, 8.776], [5.628, 9.528, 6.646]], "Hf": [[2.956, 7.81, 5.358], [2.465, 7.365, 0.451], [6.667, 6.184, 6.701], [3.851, 0.645, 4.916], [4.132, 4.14, 5.362], [7.504, 7.646, 1.399], [0.758, 5.93, 6.526], [10.32, 9.476, 0.508], [1.314, 9.3, 7.735], [3.706, 1.966, 7.829]], "O": [[3.99, 8.876, 0.614], [0.748, 7.81, 1.56], [9.072, 9.193, 4.874], [2.075, 5.08, 7.948], [7.859, 7.27, 7.886], [2.482, 0.488, 8.538], [7.388, 0.912, 4.277], [0.131, 7.593, 7.618], [4.8, 9.08, 5.077], [6.823, 7.341, 4.972], [3.847, 0.212, 2.926], [3.728, 7.07, 9.357], [4.513, 6.261, 6.126], [3.712, 7.201, 3.579], [8.844, 6.505, 0.195], [1.009, 5.773, 10.37], [0.217, 0.697, 9.847], [8.348, 3.432, 5.116], [2.839, 2.434, 5.954], [8.463, 1.696, 1.902], [9.346, 4.317, 1.613], [8.384, 1.828, 7.121], [2.413, 5.384, 5.043], [7.423, 4.385, 7.574], [1.075, 5.288, 2.589], [0.338, 3.873, 6.018], [6.093, 6.463, 2.317], [8.552, 9.416, 1.628], [1.432, 8.726, 9.72], [10.025, 1.409, 5.062], [5.307, 4.473, 0.187], [8.042, 0.445, 9.349], [7.342, 9.805, 6.881], [2.482, 7.318, 7.189], [6.035, 0.78, 1.194], [5.068, 2.332, 4.688], [6.365, 8.978, 2.694], [1.957, 0.818, 4.339], [5.449, 8.18, 7.717], [6.661, 3.72, 2.498], [0.74, 0.079, 2.049], [9.109, 8.641, 9.491], [3.001, 1.128, 0.791], [10.138, 2.845, 8.469], [2.498, 9.621, 6.073], [6.109, 4.603, 5.181], [10.108, 10.398, 7.293], [7.355, 2.975, 10.114], [9.925, 5.234, 8.174], [1.218, 2.741, 3.177], [9.169, 6.13, 5.715], [6.538, 7.955, 10.154], [3.424, 5.907, 1.498], [4.774, 0.609, 6.745], [3.963, 4.32, 3.282], [8.972, 6.928, 2.805], [5.334, 2.207, 9.0], [0.898, 7.435, 4.9], [5.608, 5.739, 8.443], [2.374, 2.938, 8.98], [5.715, 10.082, 9.248], [1.015, 3.007, 0.465], [4.432, 3.938, 7.434]], "Ti": [[5.593, 7.769, 3.775], [0.926, 4.178, 9.208], [9.006, 3.566, 6.936], [9.474, 7.457, 4.558], [6.822, 3.106, 4.314], [6.064, 3.966, 8.941], [8.672, 0.321, 5.752], [7.429, 9.073, 8.698], [2.038, 1.085, 2.513], [7.493, 0.341, 2.473], [3.767, 5.95, 7.869], [5.087, 4.952, 1.851], [1.009, 2.408, 5.033], [10.173, 6.201, 1.474]]}}, "run_times": ["melt and quench on the learned potential PET-MAD-S 1.6 (with VASP's single points, to correct its pressure), 6 runs (97 to 100 atoms): 5,491 to 8,032 s each on 4 vCPUs (AMD EPYC, Intel Xeon).", "r²SCAN+rVV10 relaxation in VASP, 6 runs (97 to 100 atoms): 359 to 1,849 s each on 16 vCPUs (AMD EPYC, Intel Xeon).", "r²SCAN response to a field in VASP, 4 runs (97 to 100 atoms): 943 to 2,011 s each on 16 vCPUs (AMD EPYC, Intel Xeon).", "r²SCAN+rVV10 force constants in VASP, 4 runs (97 to 100 atoms): 540 to 2,968 s each on 16 vCPUs (AMD EPYC, Intel Xeon).", "r²SCAN+rVV10 elastic constants in VASP, 5 runs (97 to 100 atoms): 1,255 to 1,951 s each on 16 vCPUs (AMD EPYC, Intel Xeon).", "HSE06 levels in VASP, 4 runs (97 to 100 atoms): 185 to 279 s each on 16 vCPUs (AMD EPYC, Intel Xeon).", "r²SCAN optical spectrum in VASP, 4 runs (97 to 100 atoms): 516 to 1,035 s each on 16 vCPUs (AMD EPYC, Intel Xeon).", "r²SCAN+rVV10 elastic constants in VASP, with no result: 1,637 s on 16 vCPUs (AMD EPYC)."]}